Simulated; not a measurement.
{"material": "amorphous Al₀.₈B₀.₂O₁.₅ on 4H-SiC", "family": "amorphous insulators on GaN and silicon carbide", "design": {"channel": "4H-SiC", "host": "Al", "guest": "B", "share": 0.2, "nitrogen": 0}, "what": "one periodic stack of amorphous Al₀.₈B₀.₂O₁.₅ and 4H-SiC(0001), with two interfaces", "formula": "Al37B9C120H24O81Si120", "method": "Quenched from the melt with the learned potential PET-MAD, and partly relaxed in r²SCAN with the channel's inner planes held. The barriers use this stack's line-up, HSE06 edges for the channel, and dielectric-dependent PBE0 edges for the vibrating glass. The channel is two mirrored halves, whose backs are capped with hydrogen and face each other across a gap.", "check_against_measurements": {"summary": "Barriers for holes were compared with 18 photoemission values from three groups, mostly of simple oxides on GaN. A change of insulator within one group's values was 0.63 eV off, against 1.03 eV for predicting no change, but among the metal oxides alone it was hardly better than predicting no change. Barriers for electrons failed the same check (1.6 eV off, no better than no change), and oxynitrides, the interface's own dipole and the other properties are unchecked.", "properties": {"barrier for holes": {"bar": "missed, with an error in a change of 0.63 eV, where 0.5 was allowed and predicting no change gives 1.03", "least_change_taken_as_resolved": "0.65 eV"}}, "failed": {"barrier for electrons": "an error in a change of 1.63 eV, against a bar of 0.50 and 1.60 for predicting no change"}}, "known_limit": "Against 12 measured cases on GaN and SiC, ten of this method's conduction edges were within about 0.8 eV, as often high as low. MgO's was about 3 eV too low, and that of an oxide of Al and Ti 1.5 eV too high. So a change in the barrier for electrons between insulators was no better than predicting none.", "caveats": ["By our own rule, a cell is partly crystallised if its cations' strongest Bragg peak is over half a perfect crystal's. Glassy ones have 0.15 to 0.4 of it, and some lie between.", "The hybrid's gaps of these glasses can miss those of real films by about 2 eV either way. Silica's is 9.9 eV against a measured 8.9 (Afanas'ev and Stesmans, 2000), and MgO's barriers on GaN are 2.3 eV for holes and 0.1 for electrons, against a measured 1.2 and 2.8 (Supardan and colleagues, 2019)."], "against_photoemission": "This very pair wasn't compared. In the check's Al₂O₃ on 4H-SiC, the insulator's conduction edge over the channel's valence edge is 0.82 eV below one group's measured value, and the barrier for holes is 0.71 eV above one group's measured value. This design may miss by another amount.", "quench_ps": 13.8, "partly_crystallised": false, "strongest_bragg_peak_of_the_cations": 0.242, "barriers_ev": {"electrons": 1.543, "holes": 2.999}, "r2scan_gap_at_one_k_point_ev": 2.353, "largest_force_left_ev_angstrom": 0.04, "structure_from_learned_potential": {"lattice_angstrom": [[9.228, 5.328, 0.0], [-9.228, 5.328, 0.0], [0.0, 0.0, 44.506]], "sites_fractional": [["Si", 0.0025, 0.5026, 0.6138], ["Si", 0.1659, 0.8402, 0.6164], ["Si", 0.9967, 0.9996, 0.6159], ["Si", 0.1663, 0.3399, 0.6138], ["Si", 0.3349, 0.6721, 0.6139], ["Si", 0.3322, 0.172, 0.616], ["Si", 0.4966, 0.5006, 0.6159], ["Si", 0.6614, 0.8294, 0.6177], ["Si", 0.4952, 0.0045, 0.6178], ["Si", 0.6687, 0.3391, 0.6164], ["Si", 0.8332, 0.6649, 0.6145], ["Si", 0.8315, 0.1707, 0.6146], ["C", 0.1668, 0.6732, 0.6017], ["C", 0.3304, 0.0041, 0.602], ["C", 0.1642, 0.169, 0.6024], ["C", 0.334, 0.504, 0.6001], ["C", 0.5011, 0.8398, 0.6023], ["C", 0.4994, 0.3354, 0.6022], ["C", 0.6657, 0.6657, 0.6021], ["C", 0.8299, 0.9997, 0.603], ["C", 0.6632, 0.1686, 0.6024], ["C", 0.8352, 0.5011, 0.6006], ["C", 0.9989, 0.835, 0.6016], ["C", 0.9992, 0.3355, 0.6003], ["Si", 0.1666, 0.6683, 0.559], ["Si", 0.3328, 0.0006, 0.5594], ["Si", 0.1663, 0.1668, 0.5593], ["Si", 0.3339, 0.5008, 0.5585], ["Si", 0.5008, 0.8351, 0.5596], ["Si", 0.4999, 0.3336, 0.5595], ["Si", 0.6661, 0.6663, 0.5595], ["Si", 0.8322, 0.9994, 0.5597], ["Si", 0.6655, 0.1666, 0.5596], ["Si", 0.8334, 0.4998, 0.5587], ["Si", 0.0001, 0.8336, 0.559], ["Si", 0.9997, 0.3336, 0.5584], ["C", 0.1667, 0.5, 0.5451], ["C", 0.3333, 0.8333, 0.5451], ["C", 0.1667, 1.0, 0.5451], ["C", 0.3333, 0.3333, 0.5451], ["C", 0.5, 0.6667, 0.5451], ["C", 0.5, 0.1667, 0.5451], ["C", 0.6667, 0.5, 0.5451], ["C", 0.8333, 0.8333, 0.5451], ["C", 0.6667, 1.0, 0.5451], ["C", 0.8333, 0.3333, 0.5451], ["C", 0.0, 0.6667, 0.5451], ["C", 0.0, 0.1667, 0.5451], ["Si", 0.1667, 0.5, 0.5026], ["Si", 0.3333, 0.8333, 0.5026], ["Si", 0.1667, 1.0, 0.5026], ["Si", 0.3333, 0.3333, 0.5026], ["Si", 0.5, 0.6667, 0.5026], ["Si", 0.5, 0.1667, 0.5026], ["Si", 0.6667, 0.5, 0.5026], ["Si", 0.8333, 0.8333, 0.5026], ["Si", 0.6667, 1.0, 0.5026], ["Si", 0.8333, 0.3333, 0.5026], ["Si", 0.0, 0.6667, 0.5026], ["Si", 0.0, 0.1667, 0.5026], ["C", 0.1667, 0.6667, 0.4884], ["C", 0.3333, 0.0, 0.4884], ["C", 0.1667, 0.1667, 0.4884], ["C", 0.3333, 0.5, 0.4884], ["C", 0.5, 0.8333, 0.4884], ["C", 0.5, 0.3333, 0.4884], ["C", 0.6667, 0.6667, 0.4884], ["C", 0.8333, 0.0, 0.4884], ["C", 0.6667, 0.1667, 0.4884], ["C", 0.8333, 0.5, 0.4884], ["C", 0.0, 0.8333, 0.4884], ["C", 0.0, 0.3333, 0.4884], ["Si", 0.1667, 0.6667, 0.446], ["Si", 0.3333, 0.0, 0.446], ["Si", 0.1667, 0.1667, 0.446], ["Si", 0.3333, 0.5, 0.446], ["Si", 0.5, 0.8333, 0.446], ["Si", 0.5, 0.3333, 0.446], ["Si", 0.6667, 0.6667, 0.446], ["Si", 0.8333, 0.0, 0.446], ["Si", 0.6667, 0.1667, 0.446], ["Si", 0.8333, 0.5, 0.446], ["Si", 0.0, 0.8333, 0.446], ["Si", 0.0, 0.3333, 0.446], ["C", 1.0, 0.5, 0.432], ["C", 0.1667, 0.8333, 0.432], ["C", 0.0, 0.0, 0.432], ["C", 0.1667, 0.3333, 0.432], ["C", 0.3333, 0.6667, 0.432], ["C", 0.3333, 0.1667, 0.432], ["C", 0.5, 0.5, 0.432], ["C", 0.6667, 0.8333, 0.432], ["C", 0.5, 1.0, 0.432], ["C", 0.6667, 0.3333, 0.432], ["C", 0.8333, 0.6667, 0.432], ["C", 0.8333, 0.1667, 0.432], ["Si", 1.0, 0.5, 0.3894], ["Si", 0.1667, 0.8333, 0.3894], ["Si", 0.0, 0.0, 0.3894], ["Si", 0.1667, 0.3333, 0.3894], ["Si", 0.3333, 0.6667, 0.3894], ["Si", 0.3333, 0.1667, 0.3894], ["Si", 0.5, 0.5, 0.3894], ["Si", 0.6667, 0.8333, 0.3894], ["Si", 0.5, 1.0, 0.3894], ["Si", 0.6667, 0.3333, 0.3894], ["Si", 0.8333, 0.6667, 0.3894], ["Si", 0.8333, 0.1667, 0.3894], ["C", 0.1667, 0.6667, 0.3753], ["C", 0.3333, 0.0, 0.3753], ["C", 0.1667, 0.1667, 0.3753], ["C", 0.3333, 0.5, 0.3753], ["C", 0.5, 0.8333, 0.3753], ["C", 0.5, 0.3333, 0.3753], ["C", 0.6667, 0.6667, 0.3753], ["C", 0.8333, 0.0, 0.3753], ["C", 0.6667, 0.1667, 0.3753], ["C", 0.8333, 0.5, 0.3753], ["C", 0.0, 0.8333, 0.3753], ["C", 0.0, 0.3333, 0.3753], ["H", 0.1667, 0.6667, 0.3512], ["H", 0.3333, 0.0, 0.3512], ["H", 0.1667, 0.1667, 0.3512], ["H", 0.3333, 0.5, 0.3512], ["H", 0.5, 0.8333, 0.3512], ["H", 0.5, 0.3333, 0.3512], ["H", 0.6667, 0.6667, 0.3512], ["H", 0.8333, 0.0, 0.3512], ["H", 0.6667, 0.1667, 0.3512], ["H", 0.8333, 0.5, 0.3512], ["H", 0.0, 0.8333, 0.3512], ["H", 0.0, 0.3333, 0.3512], ["Si", 0.0014, 0.5015, 0.9996], ["Si", 0.163, 0.8367, 0.9985], ["Si", 0.9964, 0.0033, 0.999], ["Si", 0.1698, 0.3348, 0.0015], ["Si", 0.3302, 0.6663, 0.0005], ["Si", 0.3345, 0.1673, 0.9997], ["Si", 0.5001, 0.4988, 0.0001], ["Si", 0.6636, 0.835, 0.9986], ["Si", 0.4953, 0.9982, 0.9996], ["Si", 0.6696, 0.3355, 0.9988], ["Si", 0.8256, 0.6635, 0.998], ["Si", 0.8324, 0.1671, 0.0008], ["C", 0.1648, 0.6688, 0.0134], ["C", 0.3302, 0.9998, 0.0139], ["C", 0.1667, 0.1671, 0.0142], ["C", 0.3345, 0.5018, 0.0142], ["C", 0.4969, 0.8322, 0.0139], ["C", 0.5029, 0.3341, 0.014], ["C", 0.6634, 0.6678, 0.0135], ["C", 0.8297, 0.9999, 0.0141], ["C", 0.6645, 0.167, 0.0132], ["C", 0.8347, 0.5009, 0.0134], ["C", 0.9946, 0.8332, 0.0122], ["C", 0.0018, 0.3352, 0.0143], ["Si", 0.1661, 0.6673, 0.0563], ["Si", 0.3326, 0.9998, 0.0563], ["Si", 0.1665, 0.1664, 0.0565], ["Si", 0.334, 0.5006, 0.0568], ["Si", 0.4996, 0.833, 0.0564], ["Si", 0.5011, 0.3334, 0.0564], ["Si", 0.6663, 0.6671, 0.0561], ["Si", 0.8325, 0.9996, 0.0564], ["Si", 0.666, 0.1668, 0.0562], ["Si", 0.8336, 0.5003, 0.0561], ["Si", 0.9988, 0.8332, 0.0556], ["Si", 0.0003, 0.3337, 0.0567], ["C", 0.1667, 0.5, 0.0706], ["C", 0.3333, 0.8333, 0.0706], ["C", 0.1667, 1.0, 0.0706], ["C", 0.3333, 0.3333, 0.0706], ["C", 0.5, 0.6667, 0.0706], ["C", 0.5, 0.1667, 0.0706], ["C", 0.6667, 0.5, 0.0706], ["C", 0.8333, 0.8333, 0.0706], ["C", 0.6667, 1.0, 0.0706], ["C", 0.8333, 0.3333, 0.0706], ["C", 0.0, 0.6667, 0.0706], ["C", 0.0, 0.1667, 0.0706], ["Si", 0.1667, 0.5, 0.1131], ["Si", 0.3333, 0.8333, 0.1131], ["Si", 0.1667, 1.0, 0.1131], ["Si", 0.3333, 0.3333, 0.1131], ["Si", 0.5, 0.6667, 0.1131], ["Si", 0.5, 0.1667, 0.1131], ["Si", 0.6667, 0.5, 0.1131], ["Si", 0.8333, 0.8333, 0.1131], ["Si", 0.6667, 1.0, 0.1131], ["Si", 0.8333, 0.3333, 0.1131], ["Si", 0.0, 0.6667, 0.1131], ["Si", 0.0, 0.1667, 0.1131], ["C", 0.1667, 0.6667, 0.1273], ["C", 0.3333, 0.0, 0.1273], ["C", 0.1667, 0.1667, 0.1273], ["C", 0.3333, 0.5, 0.1273], ["C", 0.5, 0.8333, 0.1273], ["C", 0.5, 0.3333, 0.1273], ["C", 0.6667, 0.6667, 0.1273], ["C", 0.8333, 0.0, 0.1273], ["C", 0.6667, 0.1667, 0.1273], ["C", 0.8333, 0.5, 0.1273], ["C", 0.0, 0.8333, 0.1273], ["C", 0.0, 0.3333, 0.1273], ["Si", 0.1667, 0.6667, 0.1697], ["Si", 0.3333, 0.0, 0.1697], ["Si", 0.1667, 0.1667, 0.1697], ["Si", 0.3333, 0.5, 0.1697], ["Si", 0.5, 0.8333, 0.1697], ["Si", 0.5, 0.3333, 0.1697], ["Si", 0.6667, 0.6667, 0.1697], ["Si", 0.8333, 0.0, 0.1697], ["Si", 0.6667, 0.1667, 0.1697], ["Si", 0.8333, 0.5, 0.1697], ["Si", 0.0, 0.8333, 0.1697], ["Si", 0.0, 0.3333, 0.1697], ["C", 1.0, 0.5, 0.1837], ["C", 0.1667, 0.8333, 0.1837], ["C", 0.0, 0.0, 0.1837], ["C", 0.1667, 0.3333, 0.1837], ["C", 0.3333, 0.6667, 0.1837], ["C", 0.3333, 0.1667, 0.1837], ["C", 0.5, 0.5, 0.1837], ["C", 0.6667, 0.8333, 0.1837], ["C", 0.5, 1.0, 0.1837], ["C", 0.6667, 0.3333, 0.1837], ["C", 0.8333, 0.6667, 0.1837], ["C", 0.8333, 0.1667, 0.1837], ["Si", 1.0, 0.5, 0.2263], ["Si", 0.1667, 0.8333, 0.2263], ["Si", 0.0, 0.0, 0.2263], ["Si", 0.1667, 0.3333, 0.2263], ["Si", 0.3333, 0.6667, 0.2263], ["Si", 0.3333, 0.1667, 0.2263], ["Si", 0.5, 0.5, 0.2263], ["Si", 0.6667, 0.8333, 0.2263], ["Si", 0.5, 1.0, 0.2263], ["Si", 0.6667, 0.3333, 0.2263], ["Si", 0.8333, 0.6667, 0.2263], ["Si", 0.8333, 0.1667, 0.2263], ["C", 0.1667, 0.6667, 0.2405], ["C", 0.3333, 0.0, 0.2405], ["C", 0.1667, 0.1667, 0.2405], ["C", 0.3333, 0.5, 0.2405], ["C", 0.5, 0.8333, 0.2405], ["C", 0.5, 0.3333, 0.2405], ["C", 0.6667, 0.6667, 0.2405], ["C", 0.8333, 0.0, 0.2405], ["C", 0.6667, 0.1667, 0.2405], ["C", 0.8333, 0.5, 0.2405], ["C", 0.0, 0.8333, 0.2405], ["C", 0.0, 0.3333, 0.2405], ["H", 0.1667, 0.6667, 0.2645], ["H", 0.3333, 0.0, 0.2645], ["H", 0.1667, 0.1667, 0.2645], ["H", 0.3333, 0.5, 0.2645], ["H", 0.5, 0.8333, 0.2645], ["H", 0.5, 0.3333, 0.2645], ["H", 0.6667, 0.6667, 0.2645], ["H", 0.8333, 0.0, 0.2645], ["H", 0.6667, 0.1667, 0.2645], ["H", 0.8333, 0.5, 0.2645], ["H", 0.0, 0.8333, 0.2645], ["H", 0.0, 0.3333, 0.2645], ["Al", 0.7166, 0.8868, 0.9246], ["Al", 0.8293, 0.5107, 0.7594], ["O", 0.2165, 0.0098, 0.8775], ["O", 0.0132, 0.6004, 0.7468], ["O", 0.6516, 0.8401, 0.9621], ["O", 0.4427, 0.6474, 0.8014], ["O", 0.2611, 0.3097, 0.8006], ["O", 0.4158, 0.7567, 0.7561], ["O", 0.6142, 0.3333, 0.8635], ["O", 0.2984, 0.2804, 0.862], ["Al", 0.157, 0.1394, 0.8839], ["Al", 0.0002, 0.1605, 0.9395], ["O", 0.5478, 0.8692, 0.9118], ["Al", 0.1512, 0.8535, 0.9241], ["O", 0.5352, 0.4806, 0.7657], ["O", 0.1622, 0.5989, 0.7069], ["Al", 0.5426, 0.7189, 0.8382], ["O", 0.1868, 0.348, 0.9635], ["O", 0.4767, 0.4925, 0.6529], ["O", 0.7821, 0.5534, 0.9081], ["O", 0.4698, 0.7657, 0.7038], ["Al", 0.8645, 0.0438, 0.7631], ["O", 0.2799, 0.532, 0.9097], ["O", 0.0256, 0.182, 0.8685], ["O", 0.1463, 0.204, 0.696], ["O", 0.3216, 0.5069, 0.6922], ["O", 0.2944, 0.8267, 0.9128], ["Al", 0.3852, 0.4714, 0.7816], ["O", 0.28, 0.4572, 0.7488], ["O", 0.643, 0.8006, 0.6535], ["O", 0.9291, 0.8772, 0.7036], ["Al", 0.1619, 0.2755, 0.8357], ["O", 0.626, 0.6328, 0.7074], ["O", 0.1764, 0.4508, 0.8449], ["O", 0.8248, 0.6939, 0.7568], ["O", 0.8521, 0.0602, 0.9133], ["O", 0.743, 0.7509, 0.9098], ["Al", 0.8918, 0.2238, 0.8889], ["O", 0.2959, 0.0188, 0.7113], ["O", 0.1647, 0.8634, 0.6552], ["B", 0.855, 0.6001, 0.8196], ["Al", 0.8429, 0.3273, 0.9424], ["O", 0.6921, 0.3507, 0.9607], ["O", 0.7233, 0.9003, 0.7416], ["O", 0.3989, 0.3321, 0.711], ["O", 0.6043, 0.0777, 0.7253], ["Al", 0.651, 0.4887, 0.9405], ["O", 0.4851, 0.55, 0.8588], ["O", 0.8568, 0.1063, 0.6977], ["Al", 0.1637, 0.4817, 0.9405], ["O", 0.3281, 0.1771, 0.6539], ["O", 0.403, 0.7327, 0.8594], ["O", 0.4702, 0.0124, 0.6538], ["Al", 0.3189, 0.5486, 0.8726], ["O", 0.8348, 0.3184, 0.6941], ["O", 0.7017, 0.4244, 0.7258], ["B", 0.897, 0.7897, 0.7808], ["O", 0.4936, 0.4767, 0.9629], ["Al", 0.2162, 0.2718, 0.7323], ["Al", 0.6145, 0.173, 0.8521], ["Al", 0.8062, 0.4507, 0.8783], ["O", 0.8438, 0.1836, 0.9641], ["O", 0.7608, 0.1363, 0.8563], ["Al", 0.3252, 0.6131, 0.7257], ["O", 0.7728, 0.2959, 0.9051], ["O", 0.0088, 0.3258, 0.9225], ["O", 0.4451, 0.0225, 0.8658], ["Al", 0.3156, 0.3372, 0.6758], ["B", 0.0283, 0.419, 0.8425], ["O", 0.1727, 0.3584, 0.6505], ["Al", 0.4856, 0.3907, 0.8738], ["B", 0.3066, 0.0563, 0.7415], ["O", 0.809, 0.3228, 0.76], ["O", 0.9609, 0.4206, 0.8682], ["B", 0.3116, 0.0206, 0.8556], ["O", 0.8535, 0.6573, 0.6513], ["O", 0.8403, 0.1908, 0.6506], ["Al", 0.9802, 0.0532, 0.6881], ["Al", 0.422, 0.8277, 0.9424], ["O", 0.0077, 0.489, 0.9615], ["O", 0.3394, 0.1776, 0.9636], ["Al", 0.9854, 0.7983, 0.6743], ["Al", 0.7145, 0.2601, 0.7267], ["Al", 0.7933, 0.2691, 0.7972], ["O", 0.9895, 0.022, 0.9632], ["O", 0.9512, 0.9353, 0.7742], ["Al", 0.7732, 0.7738, 0.727], ["O", 0.0397, 0.1859, 0.7541], ["O", 0.3286, 0.6662, 0.6502], ["Al", 0.8496, 0.4798, 0.6722], ["O", 0.4831, 0.9823, 0.9635], ["O", 0.3759, 0.0221, 0.7623], ["B", 0.8424, 0.7087, 0.909], ["O", 0.9131, 0.7427, 0.8077], ["O", 0.854, 0.5835, 0.8492], ["O", 0.1729, 0.191, 0.9207], ["O", 0.4464, 0.8721, 0.8034], ["Al", 0.4315, 0.0289, 0.799], ["O", 0.9626, 0.3625, 0.8165], ["O", 0.8064, 0.4885, 0.7989], ["O", 0.7941, 0.0954, 0.7934], ["Al", 0.3325, 0.0243, 0.6733], ["Al", 0.5594, 0.9019, 0.7303], ["B", 0.0491, 0.6157, 0.7183], ["Al", 0.1853, 0.5236, 0.6703], ["Al", 0.3387, 0.3128, 0.9414], ["O", 0.0139, 0.5026, 0.6515], ["Al", 0.1215, 0.1288, 0.7838], ["O", 0.1613, 0.8389, 0.9621], ["O", 0.4866, 0.383, 0.9137], ["O", 0.0254, 0.1095, 0.8179], ["Al", 0.5105, 0.6609, 0.6774], ["B", 0.4303, 0.7608, 0.7871], ["O", 0.6048, 0.1749, 0.812], ["Al", 0.4278, 0.8668, 0.8847], ["O", 0.9884, 0.7952, 0.9077], ["O", 0.9664, 0.638, 0.6961], ["O", 0.2375, 0.1315, 0.7526], ["O", 0.7118, 0.8632, 0.8353], ["Al", 0.5574, 0.4626, 0.7279], ["O", 0.7927, 0.6366, 0.9625], ["O", 0.9916, 0.978, 0.6528], ["O", 0.6903, 0.3662, 0.6521], ["Al", 0.8347, 0.0465, 0.8307], ["O", 0.3057, 0.0322, 0.8256], ["O", 0.3156, 0.6589, 0.9624], ["B", 0.8417, 0.2021, 0.6809]]}, "structure_after_r2scan": {"lattice_angstrom": [[9.228, 5.328, 0.0], [-9.228, 5.328, 0.0], [0.0, 0.0, 44.506]], "sites_fractional": [["Si", 0.0029, 0.4997, 0.614], ["Si", 0.1663, 0.8375, 0.6165], ["Si", 0.9965, 0.9967, 0.6161], ["Si", 0.1664, 0.3365, 0.614], ["Si", 0.335, 0.6693, 0.6145], ["Si", 0.3325, 0.169, 0.6163], ["Si", 0.4969, 0.4979, 0.616], ["Si", 0.6615, 0.8265, 0.6181], ["Si", 0.496, 0.0021, 0.618], ["Si", 0.6692, 0.3365, 0.6166], ["Si", 0.8338, 0.6627, 0.6148], ["Si", 0.8317, 0.1678, 0.6149], ["C", 0.1671, 0.6706, 0.602], ["C", 0.3309, 0.0017, 0.6022], ["C", 0.1645, 0.1663, 0.6026], ["C", 0.334, 0.5016, 0.6004], ["C", 0.5011, 0.8372, 0.6027], ["C", 0.4997, 0.3329, 0.6024], ["C", 0.6662, 0.6636, 0.6024], ["C", 0.8299, 0.9974, 0.6032], ["C", 0.6639, 0.1665, 0.6026], ["C", 0.8356, 0.4991, 0.6008], ["C", 0.9992, 0.8328, 0.6017], ["C", 0.9993, 0.3328, 0.6005], ["Si", 0.1667, 0.668, 0.5592], ["Si", 0.3328, 0.0002, 0.5595], ["Si", 0.1663, 0.1664, 0.5594], ["Si", 0.3339, 0.5004, 0.5587], ["Si", 0.5008, 0.8347, 0.5598], ["Si", 0.5, 0.3331, 0.5596], ["Si", 0.6663, 0.6659, 0.5596], ["Si", 0.8321, 0.9988, 0.5599], ["Si", 0.6655, 0.1662, 0.5597], ["Si", 0.8336, 0.4995, 0.5588], ["Si", 0.0001, 0.8332, 0.5592], ["Si", 0.9998, 0.3332, 0.5586], ["C", 0.1667, 0.5, 0.5451], ["C", 0.3333, 0.8333, 0.5451], ["C", 0.1667, 1.0, 0.5451], ["C", 0.3333, 0.3333, 0.5451], ["C", 0.5, 0.6667, 0.5451], ["C", 0.5, 0.1667, 0.5451], ["C", 0.6667, 0.5, 0.5451], ["C", 0.8333, 0.8333, 0.5451], ["C", 0.6667, 1.0, 0.5451], ["C", 0.8333, 0.3333, 0.5451], ["C", 0.0, 0.6667, 0.5451], ["C", 0.0, 0.1667, 0.5451], ["Si", 0.1667, 0.5, 0.5026], ["Si", 0.3333, 0.8333, 0.5026], ["Si", 0.1667, 1.0, 0.5026], ["Si", 0.3333, 0.3333, 0.5026], ["Si", 0.5, 0.6667, 0.5026], ["Si", 0.5, 0.1667, 0.5026], ["Si", 0.6667, 0.5, 0.5026], ["Si", 0.8333, 0.8333, 0.5026], ["Si", 0.6667, 1.0, 0.5026], ["Si", 0.8333, 0.3333, 0.5026], ["Si", 0.0, 0.6667, 0.5026], ["Si", 0.0, 0.1667, 0.5026], ["C", 0.1667, 0.6667, 0.4884], ["C", 0.3333, 0.0, 0.4884], ["C", 0.1667, 0.1667, 0.4884], ["C", 0.3333, 0.5, 0.4884], ["C", 0.5, 0.8333, 0.4884], ["C", 0.5, 0.3333, 0.4884], ["C", 0.6667, 0.6667, 0.4884], ["C", 0.8333, 0.0, 0.4884], ["C", 0.6667, 0.1667, 0.4884], ["C", 0.8333, 0.5, 0.4884], ["C", 0.0, 0.8333, 0.4884], ["C", 0.0, 0.3333, 0.4884], ["Si", 0.1667, 0.6667, 0.446], ["Si", 0.3333, 0.0, 0.446], ["Si", 0.1667, 0.1667, 0.446], ["Si", 0.3333, 0.5, 0.446], ["Si", 0.5, 0.8333, 0.446], ["Si", 0.5, 0.3333, 0.446], ["Si", 0.6667, 0.6667, 0.446], ["Si", 0.8333, 0.0, 0.446], ["Si", 0.6667, 0.1667, 0.446], ["Si", 0.8333, 0.5, 0.446], ["Si", 0.0, 0.8333, 0.446], ["Si", 0.0, 0.3333, 0.446], ["C", 1.0, 0.5, 0.432], ["C", 0.1667, 0.8333, 0.432], ["C", 0.0, 0.0, 0.432], ["C", 0.1667, 0.3333, 0.432], ["C", 0.3333, 0.6667, 0.432], ["C", 0.3333, 0.1667, 0.432], ["C", 0.5, 0.5, 0.432], ["C", 0.6667, 0.8333, 0.432], ["C", 0.5, 1.0, 0.432], ["C", 0.6667, 0.3333, 0.432], ["C", 0.8333, 0.6667, 0.432], ["C", 0.8333, 0.1667, 0.432], ["Si", 1.0, 0.5, 0.3894], ["Si", 0.1667, 0.8333, 0.3894], ["Si", 0.0, 0.0, 0.3894], ["Si", 0.1667, 0.3333, 0.3894], ["Si", 0.3333, 0.6667, 0.3894], ["Si", 0.3333, 0.1667, 0.3894], ["Si", 0.5, 0.5, 0.3894], ["Si", 0.6667, 0.8333, 0.3894], ["Si", 0.5, 1.0, 0.3894], ["Si", 0.6667, 0.3333, 0.3894], ["Si", 0.8333, 0.6667, 0.3894], ["Si", 0.8333, 0.1667, 0.3894], ["C", 0.1667, 0.6667, 0.3753], ["C", 0.3333, 0.0, 0.3753], ["C", 0.1667, 0.1667, 0.3753], ["C", 0.3333, 0.5, 0.3753], ["C", 0.5, 0.8333, 0.3753], ["C", 0.5, 0.3333, 0.3753], ["C", 0.6667, 0.6667, 0.3753], ["C", 0.8333, 0.0, 0.3753], ["C", 0.6667, 0.1667, 0.3753], ["C", 0.8333, 0.5, 0.3753], ["C", 0.0, 0.8333, 0.3753], ["C", 0.0, 0.3333, 0.3753], ["H", 0.1667, 0.6667, 0.3512], ["H", 0.3333, 0.0, 0.3512], ["H", 0.1667, 0.1667, 0.3512], ["H", 0.3333, 0.5, 0.3512], ["H", 0.5, 0.8333, 0.3512], ["H", 0.5, 0.3333, 0.3512], ["H", 0.6667, 0.6667, 0.3512], ["H", 0.8333, 0.0, 0.3512], ["H", 0.6667, 0.1667, 0.3512], ["H", 0.8333, 0.5, 0.3512], ["H", 0.0, 0.8333, 0.3512], ["H", 0.0, 0.3333, 0.3512], ["Si", 0.0035, 0.5006, 0.9997], ["Si", 0.1661, 0.8366, 0.9981], ["Si", 0.9981, 0.0013, 0.9994], ["Si", 0.1702, 0.3327, 0.0022], ["Si", 0.3316, 0.6642, 0.0009], ["Si", 0.3366, 0.1667, 0.0], ["Si", 0.5016, 0.4974, 0.0003], ["Si", 0.664, 0.833, 0.9993], ["Si", 0.497, 0.9973, 0.9996], ["Si", 0.6717, 0.3342, 0.9991], ["Si", 0.8283, 0.6626, 0.9984], ["Si", 0.8343, 0.1664, 0.0011], ["C", 0.1667, 0.6683, 0.0132], ["C", 0.3326, 0.9993, 0.0139], ["C", 0.1678, 0.1654, 0.0144], ["C", 0.3357, 0.5, 0.0144], ["C", 0.4981, 0.831, 0.0142], ["C", 0.5049, 0.3336, 0.0142], ["C", 0.6651, 0.667, 0.0136], ["C", 0.8307, 0.9984, 0.0141], ["C", 0.666, 0.1658, 0.0132], ["C", 0.8367, 0.5001, 0.0135], ["C", 0.997, 0.8321, 0.0122], ["C", 0.0027, 0.334, 0.0146], ["Si", 0.1663, 0.6672, 0.0562], ["Si", 0.3329, 0.9997, 0.0562], ["Si", 0.1666, 0.166, 0.0566], ["Si", 0.3343, 0.5002, 0.0569], ["Si", 0.4996, 0.8327, 0.0565], ["Si", 0.5015, 0.3333, 0.0564], ["Si", 0.6663, 0.6669, 0.0562], ["Si", 0.8324, 0.9992, 0.0564], ["Si", 0.666, 0.1666, 0.0562], ["Si", 0.8341, 0.5001, 0.0561], ["Si", 0.9992, 0.8329, 0.0555], ["Si", 0.0004, 0.3335, 0.0568], ["C", 0.1667, 0.5, 0.0706], ["C", 0.3333, 0.8333, 0.0706], ["C", 0.1667, 1.0, 0.0706], ["C", 0.3333, 0.3333, 0.0706], ["C", 0.5, 0.6667, 0.0706], ["C", 0.5, 0.1667, 0.0706], ["C", 0.6667, 0.5, 0.0706], ["C", 0.8333, 0.8333, 0.0706], ["C", 0.6667, 1.0, 0.0706], ["C", 0.8333, 0.3333, 0.0706], ["C", 0.0, 0.6667, 0.0706], ["C", 0.0, 0.1667, 0.0706], ["Si", 0.1667, 0.5, 0.1131], ["Si", 0.3333, 0.8333, 0.1131], ["Si", 0.1667, 1.0, 0.1131], ["Si", 0.3333, 0.3333, 0.1131], ["Si", 0.5, 0.6667, 0.1131], ["Si", 0.5, 0.1667, 0.1131], ["Si", 0.6667, 0.5, 0.1131], ["Si", 0.8333, 0.8333, 0.1131], ["Si", 0.6667, 1.0, 0.1131], ["Si", 0.8333, 0.3333, 0.1131], ["Si", 0.0, 0.6667, 0.1131], ["Si", 0.0, 0.1667, 0.1131], ["C", 0.1667, 0.6667, 0.1273], ["C", 0.3333, 0.0, 0.1273], ["C", 0.1667, 0.1667, 0.1273], ["C", 0.3333, 0.5, 0.1273], ["C", 0.5, 0.8333, 0.1273], ["C", 0.5, 0.3333, 0.1273], ["C", 0.6667, 0.6667, 0.1273], ["C", 0.8333, 0.0, 0.1273], ["C", 0.6667, 0.1667, 0.1273], ["C", 0.8333, 0.5, 0.1273], ["C", 0.0, 0.8333, 0.1273], ["C", 0.0, 0.3333, 0.1273], ["Si", 0.1667, 0.6667, 0.1697], ["Si", 0.3333, 0.0, 0.1697], ["Si", 0.1667, 0.1667, 0.1697], ["Si", 0.3333, 0.5, 0.1697], ["Si", 0.5, 0.8333, 0.1697], ["Si", 0.5, 0.3333, 0.1697], ["Si", 0.6667, 0.6667, 0.1697], ["Si", 0.8333, 0.0, 0.1697], ["Si", 0.6667, 0.1667, 0.1697], ["Si", 0.8333, 0.5, 0.1697], ["Si", 0.0, 0.8333, 0.1697], ["Si", 0.0, 0.3333, 0.1697], ["C", 1.0, 0.5, 0.1837], ["C", 0.1667, 0.8333, 0.1837], ["C", 0.0, 0.0, 0.1837], ["C", 0.1667, 0.3333, 0.1837], ["C", 0.3333, 0.6667, 0.1837], ["C", 0.3333, 0.1667, 0.1837], ["C", 0.5, 0.5, 0.1837], ["C", 0.6667, 0.8333, 0.1837], ["C", 0.5, 1.0, 0.1837], ["C", 0.6667, 0.3333, 0.1837], ["C", 0.8333, 0.6667, 0.1837], ["C", 0.8333, 0.1667, 0.1837], ["Si", 1.0, 0.5, 0.2263], ["Si", 0.1667, 0.8333, 0.2263], ["Si", 0.0, 0.0, 0.2263], ["Si", 0.1667, 0.3333, 0.2263], ["Si", 0.3333, 0.6667, 0.2263], ["Si", 0.3333, 0.1667, 0.2263], ["Si", 0.5, 0.5, 0.2263], ["Si", 0.6667, 0.8333, 0.2263], ["Si", 0.5, 1.0, 0.2263], ["Si", 0.6667, 0.3333, 0.2263], ["Si", 0.8333, 0.6667, 0.2263], ["Si", 0.8333, 0.1667, 0.2263], ["C", 0.1667, 0.6667, 0.2405], ["C", 0.3333, 0.0, 0.2405], ["C", 0.1667, 0.1667, 0.2405], ["C", 0.3333, 0.5, 0.2405], ["C", 0.5, 0.8333, 0.2405], ["C", 0.5, 0.3333, 0.2405], ["C", 0.6667, 0.6667, 0.2405], ["C", 0.8333, 0.0, 0.2405], ["C", 0.6667, 0.1667, 0.2405], ["C", 0.8333, 0.5, 0.2405], ["C", 0.0, 0.8333, 0.2405], ["C", 0.0, 0.3333, 0.2405], ["H", 0.1667, 0.6667, 0.2645], ["H", 0.3333, 0.0, 0.2645], ["H", 0.1667, 0.1667, 0.2645], ["H", 0.3333, 0.5, 0.2645], ["H", 0.5, 0.8333, 0.2645], ["H", 0.5, 0.3333, 0.2645], ["H", 0.6667, 0.6667, 0.2645], ["H", 0.8333, 0.0, 0.2645], ["H", 0.6667, 0.1667, 0.2645], ["H", 0.8333, 0.5, 0.2645], ["H", 0.0, 0.8333, 0.2645], ["H", 0.0, 0.3333, 0.2645], ["Al", 0.7373, 0.8857, 0.9256], ["Al", 0.8309, 0.4988, 0.7601], ["O", 0.2365, 0.0034, 0.8823], ["O", 0.0139, 0.5896, 0.7472], ["O", 0.6444, 0.8343, 0.9621], ["O", 0.4454, 0.6355, 0.8018], ["O", 0.2643, 0.2979, 0.8011], ["O", 0.4173, 0.7456, 0.7568], ["O", 0.6247, 0.3246, 0.8639], ["O", 0.3097, 0.2659, 0.8622], ["Al", 0.1707, 0.1327, 0.8857], ["Al", 0.0146, 0.1658, 0.9408], ["O", 0.5695, 0.8641, 0.9115], ["Al", 0.1752, 0.8527, 0.9235], ["O", 0.5352, 0.4682, 0.766], ["O", 0.1629, 0.5898, 0.7074], ["Al", 0.5473, 0.7061, 0.8384], ["O", 0.1845, 0.342, 0.9643], ["O", 0.4775, 0.488, 0.6531], ["O", 0.794, 0.5465, 0.909], ["O", 0.4724, 0.7552, 0.7046], ["Al", 0.8672, 0.0323, 0.7633], ["O", 0.2933, 0.5192, 0.9108], ["O", 0.0421, 0.1774, 0.8699], ["O", 0.1465, 0.1954, 0.6963], ["O", 0.3226, 0.4989, 0.6926], ["O", 0.3127, 0.8144, 0.9146], ["Al", 0.3861, 0.4597, 0.782], ["O", 0.2809, 0.4461, 0.7493], ["O", 0.6435, 0.7958, 0.6539], ["O", 0.9312, 0.8697, 0.704], ["Al", 0.169, 0.2623, 0.8368], ["O", 0.6285, 0.6225, 0.7078], ["O", 0.1856, 0.44, 0.8456], ["O", 0.8266, 0.6828, 0.7574], ["O", 0.8673, 0.0605, 0.9143], ["O", 0.7674, 0.7524, 0.9112], ["Al", 0.9048, 0.2179, 0.8895], ["O", 0.3037, 0.0108, 0.7124], ["O", 0.1662, 0.8601, 0.6556], ["B", 0.8634, 0.5912, 0.8201], ["Al", 0.8504, 0.3257, 0.9424], ["O", 0.6972, 0.3488, 0.9609], ["O", 0.7254, 0.8883, 0.7421], ["O", 0.3999, 0.3232, 0.711], ["O", 0.6071, 0.0674, 0.7271], ["Al", 0.659, 0.4859, 0.9409], ["O", 0.4927, 0.5382, 0.8589], ["O", 0.8577, 0.0995, 0.6981], ["Al", 0.1735, 0.4825, 0.9409], ["O", 0.3286, 0.1725, 0.6544], ["O", 0.4111, 0.7208, 0.8604], ["O", 0.472, 0.0098, 0.6541], ["Al", 0.3275, 0.5371, 0.8735], ["O", 0.8352, 0.3109, 0.6945], ["O", 0.7014, 0.4119, 0.7273], ["B", 0.9016, 0.779, 0.7811], ["O", 0.4977, 0.4761, 0.963], ["Al", 0.2185, 0.2614, 0.7325], ["Al", 0.6277, 0.1638, 0.8537], ["Al", 0.8159, 0.4433, 0.8788], ["O", 0.8491, 0.1834, 0.9644], ["O", 0.774, 0.1266, 0.8568], ["Al", 0.3265, 0.6025, 0.7262], ["O", 0.7805, 0.2869, 0.905], ["O", 0.0179, 0.3267, 0.9227], ["O", 0.4613, 0.0139, 0.8685], ["Al", 0.3161, 0.3304, 0.6759], ["B", 0.0377, 0.4091, 0.8428], ["O", 0.1733, 0.353, 0.6509], ["Al", 0.4959, 0.3809, 0.8739], ["B", 0.3118, 0.0477, 0.7426], ["O", 0.8129, 0.3121, 0.7607], ["O", 0.9708, 0.4139, 0.8684], ["B", 0.3279, 0.0115, 0.8592], ["O", 0.8558, 0.653, 0.6516], ["O", 0.8402, 0.1842, 0.6509], ["Al", 0.9804, 0.0456, 0.6882], ["Al", 0.4573, 0.8241, 0.9446], ["O", 0.0125, 0.4873, 0.9617], ["O", 0.3464, 0.1796, 0.9641], ["Al", 0.9875, 0.7921, 0.6745], ["Al", 0.7176, 0.2499, 0.7275], ["Al", 0.8006, 0.258, 0.7979], ["O", 0.9894, 0.0189, 0.9635], ["O", 0.954, 0.9243, 0.7746], ["Al", 0.776, 0.763, 0.7273], ["O", 0.0424, 0.1745, 0.7547], ["O", 0.3292, 0.6611, 0.6508], ["Al", 0.8514, 0.4734, 0.672], ["O", 0.4889, 0.9787, 0.9636], ["O", 0.377, 0.013, 0.7645], ["B", 0.8617, 0.7028, 0.9099], ["O", 0.9219, 0.7333, 0.8078], ["O", 0.8634, 0.5763, 0.8498], ["O", 0.1842, 0.1923, 0.9217], ["O", 0.4517, 0.8612, 0.8044], ["Al", 0.4376, 0.0188, 0.8009], ["O", 0.9705, 0.3502, 0.817], ["O", 0.8128, 0.4784, 0.7997], ["O", 0.799, 0.0836, 0.7937], ["Al", 0.3346, 0.0201, 0.6737], ["Al", 0.5614, 0.8909, 0.7311], ["B", 0.0495, 0.6062, 0.7186], ["Al", 0.1868, 0.5172, 0.6705], ["Al", 0.3499, 0.3146, 0.9415], ["O", 0.0148, 0.4972, 0.6519], ["Al", 0.1242, 0.1187, 0.7843], ["O", 0.1666, 0.842, 0.9619], ["O", 0.498, 0.3802, 0.9138], ["O", 0.0302, 0.0969, 0.819], ["Al", 0.5123, 0.6533, 0.6774], ["B", 0.4342, 0.75, 0.7878], ["O", 0.6131, 0.1636, 0.8135], ["Al", 0.4416, 0.8545, 0.8863], ["O", 0.0071, 0.7822, 0.9082], ["O", 0.9667, 0.6301, 0.6967], ["O", 0.2416, 0.1229, 0.7531], ["O", 0.7165, 0.8498, 0.8352], ["Al", 0.5584, 0.4518, 0.7282], ["O", 0.7948, 0.6347, 0.963], ["O", 0.9911, 0.9726, 0.653], ["O", 0.6911, 0.3614, 0.6525], ["Al", 0.8389, 0.0326, 0.8306], ["O", 0.3158, 0.0186, 0.8294], ["O", 0.3242, 0.6549, 0.9629], ["B", 0.8423, 0.1951, 0.6811]]}, "definitions": "The barrier for holes is the channel's valence edge less the insulator's, and that for electrons is the insulator's conduction edge less the channel's. By our own rule, the glass's valence edge passes over one filled level for every 20 anions, which in oxides usually puts it 0.2 to 0.7 eV under the highest, and with nitrogen can put it further. Its conduction edge passes over up to as many empty levels that are spread over fewer than ten atoms.", "run_times": ["r²SCAN and HSE06 on the channel's crystal (8 atoms): 8 s on 16 vCPUs (Intel Xeon).", "melt, quench and vibrations of the glass with PET-MAD, 6 runs (125 atoms): 2,218 to 2,417 s each on 4 vCPUs (AMD EPYC).", "r²SCAN relaxation of the glass in the DFT code, 6 runs (125 atoms): 104 to 280 s each on 16 vCPUs (AMD EPYC).", "levels of the glass in the DFT code, once with HSE06 and twice with dielectric-dependent PBE0, 6 runs (125 atoms): 142 to 406 s each on 16 vCPUs (AMD EPYC, Intel Xeon).", "melt and quench of the insulator on the channel with PET-MAD, 10 runs (295 atoms): 812 to 2,198 s each on 16 vCPUs (AMD EPYC, Intel Xeon).", "r²SCAN relaxation of the stack in the DFT code, 10 runs (391 atoms): 185 to 352 s each on 16 vCPUs (AMD EPYC, Intel Xeon)."]}